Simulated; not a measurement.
{"formula": "Ba2ZrS4", "space_group": "I4/mmm", "property": "barrier to an ion's migration", "of": {"ion": "Ba", "charge": 2, "mechanism": "vacancy", "path": "the easiest"}, "method": {"name": "HSE06 in a supercell, on paths from nudged elastic bands in the learned potential PET-MAD", "program": "The DFT code, with UPET 0.3.1 and ASE 3.30 for the paths", "known_error": "In our tests on 21 barriers of charged defects in insulators, nearly all of them vacancies, HSE06 missed the measured one by 0.16 eV on average and was too low in 17, where r²SCAN missed by 0.13 eV."}, "notes": ["The barrier is the least energy, above the lowest form of one isolated vacancy, at which the hops that were found join into an endless path. The energy to make the vacancy, its binding to other defects, and zero-point motion are left out.", "The potential's own figures and the size corrections come from structures that the learned potential PET-MAD relaxed and DFT didn't. The potential was trained on r²SCAN, and has no notion of charge.", "Each energy has its own size correction, for the strain between the defect and its periodic copies, which the potential finds in a cell of 252 atoms. By a sum over point charges, the charge's interaction with its copies makes the barrier too high by about 0.8 eV divided by the static permittivity, which wasn't calculated.", "HSE06 samples the supercell's whole zone with a mesh of 4 k-points.", "The search follows a limited number of forms and hops, and can miss a lower path.", "Fixed settings of the search for hops, unless a run says otherwise: BFGS relaxes the defect's forms to 0.015 eV/Å or for 150 steps, whichever comes first. Each hop is first relaxed halfway along, in up to 5 of the roomiest ways past the atoms in between. Only hops that may bear on a barrier, and a few more, get a band, by one of those ways. Another way gets one only if its middle lies below that band's top, so a lower way can be missed. A band starts with 5 to 9 images between its ends, and has springs of 1 eV/Å² and the improved tangent. FIRE moves it to 0.3 eV/Å or for 25 steps, and then, with its top image climbing and looser limits for the others, to 0.04 eV/Å or for 80 steps. A band that passes a resting place is split there. A top image that hasn't settled is then moved on its own, by BFGS. A hop is given up if its ends relax to other places, if over 0.12 eV/Å is left on its top image, or if an atom jumps over 2.2 Å between images. In a larger cell BFGS relaxes each form and saddle to 0.01 eV/Å or for 110 steps, with a saddle kept from moving along its unstable mode, or along its band if none is found. It counts as lost there if its fastest atom's distance to one of its 4 nearest neighbours changes by over 0.3 Å. Any band still running 120 minutes into the search is stopped, and so is any relaxation at 180 minutes.", "Fixed settings of the denser bands in PET-MAD: up to 12 hops that still have no saddle, and may decide the easiest path or the barrier that was asked for, get such bands from two starts, and keep the lower. Those have 7 to 35 images between their ends, whatever number the run has set, and springs of 5 eV/Å². FIRE moves them whole for up to 250 steps, and only then do their top images climb, by BFGS. They are given up 220 minutes into the search, and in this potential the search's other two limits on time are 180 minutes longer than usual.", "Fixed settings of DFT's correction of a hop: it takes up to 10 quasi-Newton steps, which start from the potential's force constants and move no atom over 0.2 Å. They end once the next is predicted to change the energy by under 0.02 eV, or 0.06 after the last that is allowed, and that change is added. A saddle whose first forces reach 0.15 eV/Å (rms) is also tested by a step off it, if any step is left. HSE06 takes its own such steps after the semilocal functional's, from that one's geometry and force constants wherever it has settled the cell."], "caution": "The crystal's structure or ground state is in some doubt; see the notes after the results.", "structure": {"cell": {"a": 4.959, "c": 15.761}, "sites": [["Ba", "4e", 0, 0, 0.3582], ["Zr", "2a", 0, 0, 0], ["S", "4c", 0, 0.5, 0], ["S", "4e", 0, 0, 0.1636]], "relaxed_in": "r²SCAN+rVV10", "starting_structure": "a calculated one from the Materials Project"}, "values": {"barrier_eV": 0.8, "path_crosses_the_crystal": "in the ab plane", "hops_calculated_in_DFT": [{"between": "two Ba sites", "length_Å": 4.89, "saddle_above_the_lowest_form_eV": 0.8}, {"between": "two Ba sites", "length_Å": 4.96, "direction": "along a", "saddle_above_the_lowest_form_eV": 0.88}], "neighbours_of_the_moving_ion": {"at_the_limiting_saddle": "4 S at 2.97 to 3.23 Å, 2 more S at 3.57 to 3.90 Å and 3 Zr at 4.22 to 4.58 Å", "nearest_other_atom_there": "Ba at 3.94 Å", "nearest_S_there_had_they_not_moved": "2.46 to 3.71 Å", "nearest_S_when_it_is_on_its_lattice_site": "9 at 3.07 to 3.52 Å"}, "size_correction_in_the_barrier_eV": -0.11, "by_the_learned_potential_alone": {"barrier_eV": 0.96, "energies_along_the_limiting_hop_without_size_correction_eV": [0.01, 0.2, 0.58, 0.91, 1.05, 1.04, 1.06, 0.89, 0.51, 0.16, 0.0], "limiting_hop_bows_by_Å": 1.0}}, "ground_state": {"method": "r²SCAN+rVV10", "program": "dft", "energy_above_hull_meV_per_atom": 0, "magnetic_order": "none"}, "notes_on_the_results": {"notes": ["The supercell has 63 atoms and repeats every 13.1 Å, with the crystal's lattice held. The vacancy is made by removing Ba²⁺, against a uniform background charge, so no polaron goes with it. The lattice is r²SCAN+rVV10's, and HSE06's own could give another barrier. Nothing is added to HSE06 for the dispersion forces that the ground state's method has. The potential has no notion of charge, so its own energies may be those of another charge.", "For comparison, r²SCAN+rVV10 by the DFT code puts the limiting saddle 0.93 eV above the same form of the vacancy, with the same correction for the cell's size, where HSE06 has 0.80. r²SCAN+rVV10's forces were already small for the vacancy, which it left as the potential had relaxed it.", "On the vacancy as the potential had relaxed it, HSE06 found forces of 0.06 eV/Å (rms), and took 1 step, which moved atoms by up to 0.04 Å. On the saddle as r²SCAN+rVV10 had relaxed it, HSE06 found forces of 0.08 eV/Å (rms), and took 1 step, which moved atoms by up to 0.07 Å.", "Of 5 candidate hops, the potential has a finished band for 4. The search dropped 1 of the 5 beforehand, for lying over about 5 eV halfway or for sliding to another resting place. With no correction for the cell's size, it has the limiting hop's top at 1.06 eV. The lowest hops that this calculation left to the potential are one of 4.47 Å along c, with its top at 3.60 eV; one of 6.68 Å in the ac plane, at 5.97 eV by a path that bows 2.8 Å.", "HSE06's barrier was sought only for the easiest path. In the semilocal functional, the easiest path takes 0.93 eV, and joining hops into one network in all three directions takes 3.43 eV, by a calculation that rests partly on structures which only the potential relaxed.", "In the supercell the potential has 1.06 eV for the saddle that limits its own easiest path, and on the same structures, with no atom moved, a second potential, PET-OMat, has 0.96 eV.", "The remaining notes are on the crystal's structure and ground state.", "At its size, the gap in r²SCAN+rVV10 is typically 20 to 40% too narrow, by our tests, and can be under half the real one."]}, "run_times": {"this_property": ["HSE06 single point, 7 runs: from 10 s (7 atoms, 75 k-points) to 2.1 min (62 atoms, 4 k-points, charged cell) on 16 vCPUs (AMD EPYC), summing to 11 min.", "r²SCAN+rVV10 single point (7 atoms, 75 k-points): 6 s on 4 vCPUs (Intel Xeon 6975P-C).", "The learned potential PET-MAD, relaxations and nudged elastic bands for a vacancy's hops, then single points of the smaller cell in PET-OMat (62 atoms, at least 4 paths, minima and saddles relaxed again with 251 atoms): 4.2 min on 16 vCPUs (AMD EPYC).", "The learned potential PET-MAD, finite-difference Hessian to precondition DFT's steps, 3 runs (62 atoms): 49 to 65 s each on 4 vCPUs (AMD EPYC), summing to 2.8 min.", "r²SCAN+rVV10 single point (62 atoms, 4 k-points, charged cell): 48 s on 4 vCPUs (AMD EPYC).", "r²SCAN+rVV10 single point, 4 runs (62 atoms, 4 k-points, charged cell): 10 to 20 s each on 16 vCPUs (AMD EPYC), summing to 65 s.", "Together these used 4.7 vCPU-hours."]}}